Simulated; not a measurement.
{"material": "amorphous SiO₂/largely crystalline HfO₂ with an oxide layer of 75% Ga and 25% W", "family": "dipole layers between amorphous silica and largely crystalline hafnia", "design": {"dopant": "W", "codopant": "Ga", "share": 75}, "added_cations_1e14_per_cm2": {"Ga": 5.44, "W": 1.81}, "method": "Learned potentials made this structure. NEP89 quenched the two films, and PET-MAD relaxed them, and then, with every mass set to 25 u, melted the middle of the stack at 5000 K, held it at 3200 K for 4.5 ps, cooled it to 1400 K in 9 ps and then to 100 K, and relaxed it. r²SCAN at 500 eV (PAW, Γ point, dipole correction) then relaxed it for up to 12 steps, towards 0.12 eV/Å. Atoms tagged 0 stayed where the potentials put them, and those tagged 2 moved as one body. The undoped stacks' and crystalline oxides' values were calculated beforehand in the DFT code, with the same PAW files. A threshold shift is the vacuum step of a blank, which is the same stack with a layer of HfO₂, less this stack's.", "check_against_measurements": "This method missed its check: for six elements, differences between mean shifts were 0.32 V off, where 0.25 was allowed and predicting no change gives 0.44. That supports a large change's direction, and not its size. The other quantities are unchecked. No measured shift was compared for Ga. No measured shift was compared for W.", "limits": "There is no silicon channel, gate metal or fixed charge, and the layer was put at the interface by hand. The potentials have no explicit long-range electrostatics. PET-MAD's energies favour large dipoles more than r²SCAN's do, so it probably exaggerates differences between layers. The slab's free faces can set its gap. The melt's height is fixed by an assumed volume for each oxide, which the added thickness mostly repeats.", "note": "This is one small glass. Its step scatters from glass to glass by 0.6 to 1.2 V, depending on the layer, so only the mean of many is a prediction. A state's shares are as the DFT code divides it among the atoms, and another division would give other shares.", "zero_of_the_shifts": "The blank only adds HfO₂ to HfO₂, which should shift nothing, yet its vacuum step lies 0.26 ± 0.05 V from that of the stack with no layer, for an unknown cause. So the zero of these shifts is unsure by about that much, and those from the blank were mostly more negative than the measured ones.", "threshold_shift_of_all_cells_V": {"mean": 0.185, "standard_error": 0.071, "cells": 127, "mean_from_the_stack_with_no_layer": 0.453}, "r2SCAN": {"vacuum_step_hafnia_less_silica_eV": -2.719, "slab_gap_eV": 1.943, "highest_filled_state_shares": {"O": 0.95, "Si": 0.03, "Hf": 0.0, "Ga": 0.02, "W": 0.0}, "lowest_empty_state_shares": {"O": 0.36, "Si": 0.0, "Hf": 0.05, "Ga": 0.02, "W": 0.57}, "threshold_shift_V": 1.336, "largest_force_left_eV_per_angstrom": 0.433, "dopants": {"Ga": {"effective_coordination_number": 4.25, "oxygen_bond_angstrom": 1.887, "share_of_its_oxygens_on_Si": 0.3, "share_of_its_oxygens_on_Hf": 0.6}, "W": {"effective_coordination_number": 4.94, "oxygen_bond_angstrom": 1.885, "share_of_its_oxygens_on_Si": 0.0, "share_of_its_oxygens_on_Hf": 0.82}}, "Si_O_Si_bridges": 44, "oxygens_on_one_Si": 8, "O_O_bonds": 0}, "structure_from_the_learned_potentials": {"cell_angstrom": [10.5, 10.5, 29.0], "elements": "O O O O O O O O Si O Si O O O Si O Si O O Si O Si O O Si Si Si O O O Si O O O Si O Si O O O Si O O O O O O O O Si Si Si Si O Si O O O O Si O O Si O Si O Si O O O Si Si Hf O O Hf Hf O O O O Hf O O O O O Hf O Hf O O O O Hf O O Hf O Hf O Hf O O O O O O Hf O O O O Hf Hf Hf O Hf O O Hf O O O Hf O Hf O O O Hf Hf O O Hf O Hf O O O Hf O Hf O Ga O Ga O Ga W O O Ga O O O O O O O O O O O Ga Ga W", "tags": "00101010110110110010100000011110010101010110100010100010111100111010101121212222121221211112112121121212221122221211212211212212212211211112121111111111111111111111111", "positions_angstrom": [[5.346, 7.885, 5.459], [6.791, 5.822, 5.86], [8.524, 9.808, 10.448], [0.037, 2.566, 6.675], [5.896, 6.109, 11.675], [3.437, 4.273, 8.094], [8.181, 5.053, 12.644], [1.665, 0.792, 5.707], [3.541, 8.816, 11.16], [6.811, 1.373, 10.078], [1.586, 2.216, 6.469], [7.469, 4.985, 10.028], [9.396, 1.564, 9.89], [2.336, 8.826, 7.205], [8.102, 0.618, 9.485], [1.713, 3.494, 9.842], [7.77, 0.373, 6.308], [4.191, 5.452, 5.836], [6.227, 3.5, 11.671], [1.474, 7.513, 7.682], [5.32, 1.148, 12.036], [8.383, 5.905, 6.129], [7.542, 0.557, 7.903], [5.347, 9.317, 7.656], [9.937, 8.491, 5.919], [5.214, 8.133, 8.77], [2.143, 9.734, 5.844], [5.543, 6.019, 14.553], [4.883, 8.47, 12.015], [3.874, 8.44, 9.621], [9.636, 1.861, 11.503], [5.153, 6.782, 7.855], [8.458, 3.424, 7.994], [5.432, 4.043, 16.56], [2.932, 2.97, 8.909], [3.158, 10.398, 11.297], [5.375, 6.476, 6.258], [7.611, 8.043, 12.094], [8.534, 5.994, 7.754], [3.252, 5.337, 15.586], [9.028, 3.075, 6.496], [1.052, 0.83, 16.763], [10.012, 4.867, 9.486], [8.937, 9.77, 6.009], [10.112, 7.801, 10.953], [9.098, 7.178, 5.382], [3.725, 9.862, 5.403], [1.899, 6.135, 6.902], [10.274, 3.351, 11.632], [8.52, 4.809, 8.865], [6.194, 7.673, 11.449], [2.922, 4.879, 6.663], [5.168, 9.394, 6.027], [10.449, 7.977, 7.374], [9.007, 8.77, 11.66], [0.84, 8.941, 5.14], [6.384, 8.017, 9.855], [2.817, 2.106, 12.412], [1.125, 5.634, 11.33], [4.306, 6.605, 15.41], [6.382, 10.398, 5.594], [2.355, 1.893, 7.856], [1.088, 7.164, 10.798], [3.93, 2.188, 9.941], [6.657, 1.954, 11.581], [8.192, 1.866, 5.8], [3.855, 1.419, 11.393], [2.261, 3.598, 5.871], [1.541, 7.198, 9.247], [8.988, 4.465, 5.645], [0.548, 4.312, 10.582], [6.978, 4.913, 11.585], [3.856, 2.434, 23.435], [3.89, 7.798, 19.983], [2.567, 4.188, 23.805], [5.282, 7.678, 18.507], [1.19, 4.186, 22.335], [0.068, 9.437, 22.038], [7.848, 5.93, 21.844], [7.842, 9.432, 21.844], [5.325, 7.356, 16.496], [3.852, 9.434, 23.435], [6.687, 0.589, 20.163], [5.321, 5.936, 22.037], [5.006, 7.685, 23.856], [6.752, 4.253, 20.184], [2.594, 9.435, 21.852], [1.49, 6.14, 15.939], [1.62, 6.5, 17.928], [0.078, 7.794, 18.537], [1.347, 9.493, 18.262], [7.812, 7.683, 23.796], [8.908, 4.045, 18.948], [2.1, 10.291, 14.437], [1.189, 7.688, 22.337], [9.167, 7.678, 20.002], [2.561, 0.685, 23.806], [2.778, 9.481, 19.727], [1.364, 7.686, 20.182], [3.858, 5.934, 23.433], [9.263, 0.69, 20.088], [6.441, 4.186, 22.33], [1.459, 4.323, 20.212], [10.253, 7.687, 23.86], [5.008, 4.185, 23.857], [2.564, 7.688, 23.808], [9.428, 9.522, 18.228], [0.872, 2.425, 18.572], [9.101, 9.434, 23.428], [2.598, 5.938, 21.851], [0.07, 2.437, 22.039], [5.317, 9.437, 22.04], [3.889, 9.381, 17.872], [9.103, 2.436, 23.428], [2.144, 9.513, 16.188], [2.579, 2.607, 19.748], [5.004, 0.686, 23.859], [5.348, 0.533, 18.367], [7.811, 0.688, 23.792], [10.251, 0.686, 23.856], [2.693, 5.933, 19.74], [6.667, 7.609, 20.12], [7.814, 4.188, 23.805], [4.179, 5.918, 18.368], [6.434, 0.687, 22.327], [7.845, 2.444, 21.844], [7.993, 9.419, 19.747], [0.073, 5.938, 22.044], [10.255, 4.184, 23.858], [1.323, 0.63, 20.144], [1.188, 0.686, 22.335], [9.102, 5.934, 23.43], [4.951, 1.097, 16.434], [0.049, 6.222, 14.436], [6.437, 7.686, 22.326], [3.961, 4.108, 20.08], [5.324, 4.24, 18.603], [8.158, 7.152, 15.039], [6.537, 9.393, 18.269], [2.596, 2.433, 21.853], [8.074, 5.932, 19.628], [5.318, 2.437, 22.039], [7.952, 2.342, 19.643], [9.101, 1.621, 17.887], [8.819, 5.494, 14.238], [9.652, 9.064, 13.151], [9.437, 4.527, 17.23], [8.2, 4.668, 15.825], [9.751, 8.013, 14.609], [0.027, 0.701, 18.55], [0.621, 4.25, 16.466], [8.151, 1.783, 12.24], [1.719, 0.816, 13.022], [3.337, 2.911, 17.852], [9.391, 6.287, 17.916], [6.723, 5.922, 18.081], [2.74, 2.615, 15.266], [2.22, 8.005, 11.629], [3.027, 7.718, 15.413], [5.343, 2.697, 14.197], [0.138, 0.828, 12.207], [3.861, 0.77, 19.707], [6.306, 2.362, 18.453], [0.508, 8.243, 16.059], [6.83, 6.135, 15.976], [1.67, 2.681, 16.784], [4.531, 2.712, 15.677]]}, "structure_after_r2SCAN": {"cell_angstrom": [10.5, 10.5, 29.0], "elements": "O O O O O O O O Si O Si O O O Si O Si O O Si O Si O O Si Si Si O O O Si O O O Si O Si O O O Si O O O O O O O O Si Si Si Si O Si O O O O Si O O Si O Si O Si O O O Si Si Hf O O Hf Hf O O O O Hf O O O O O Hf O Hf O O O O Hf O O Hf O Hf O Hf O O O O O O Hf O O O O Hf Hf Hf O Hf O O Hf O O O Hf O Hf O O O Hf Hf O O Hf O Hf O O O Hf O Hf O Ga O Ga O Ga W O O Ga O O O O O O O O O O O Ga Ga W", "tags": "00101010110110110010100000011110010101010110100010100010111100111010101121212222121221211112112121121212221122221211212211212212212211211112121111111111111111111111111", "positions_angstrom": [[5.346, 7.885, 5.459], [6.791, 5.822, 5.86], [8.438, 9.777, 10.347], [0.037, 2.566, 6.675], [5.668, 6.137, 11.482], [3.437, 4.273, 8.094], [7.747, 4.896, 12.594], [1.665, 0.792, 5.707], [3.554, 8.859, 11.127], [6.636, 1.223, 10.112], [1.586, 2.216, 6.469], [7.395, 4.975, 9.95], [9.216, 1.617, 10.0], [2.336, 8.826, 7.205], [7.996, 0.626, 9.491], [1.685, 3.531, 9.821], [7.77, 0.373, 6.308], [4.191, 5.452, 5.836], [5.884, 3.503, 11.378], [1.474, 7.513, 7.682], [5.139, 1.246, 12.157], [8.383, 5.905, 6.129], [7.542, 0.557, 7.903], [5.347, 9.317, 7.656], [9.937, 8.491, 5.919], [5.214, 8.133, 8.77], [2.143, 9.734, 5.844], [4.617, 6.424, 14.158], [4.936, 8.591, 11.964], [3.873, 8.363, 9.621], [9.417, 2.045, 11.585], [5.153, 6.782, 7.855], [8.458, 3.424, 7.994], [4.553, 4.689, 16.256], [2.932, 2.97, 8.909], [3.153, 10.41, 11.137], [5.375, 6.476, 6.258], [7.637, 7.805, 11.955], [8.534, 5.994, 7.754], [2.405, 5.571, 15.271], [9.028, 3.075, 6.496], [0.008, 1.212, 16.43], [9.995, 4.935, 9.488], [8.937, 9.77, 6.009], [10.18, 7.934, 11.068], [9.098, 7.178, 5.382], [3.725, 9.862, 5.403], [1.899, 6.135, 6.902], [10.164, 3.493, 11.613], [8.52, 4.809, 8.865], [6.139, 7.673, 11.365], [2.922, 4.879, 6.663], [5.168, 9.394, 6.027], [10.449, 7.977, 7.374], [8.902, 8.797, 11.559], [0.84, 8.941, 5.14], [6.413, 8.071, 9.81], [2.637, 2.224, 12.224], [1.108, 5.683, 11.35], [3.392, 6.949, 15.044], [6.382, 10.398, 5.594], [2.355, 1.893, 7.856], [1.112, 7.219, 10.822], [3.912, 2.185, 9.923], [6.425, 1.988, 11.517], [8.192, 1.866, 5.8], [3.71, 1.421, 11.362], [2.261, 3.598, 5.871], [1.508, 7.236, 9.262], [8.988, 4.465, 5.645], [0.539, 4.37, 10.567], [6.679, 4.884, 11.393], [2.791, 2.975, 23.063], [2.898, 8.377, 19.584], [1.502, 4.728, 23.433], [4.313, 8.221, 18.11], [0.125, 4.727, 21.963], [-0.997, 9.978, 21.667], [6.783, 6.47, 21.473], [6.777, 9.972, 21.472], [4.374, 7.735, 16.131], [2.787, 9.975, 23.064], [5.625, 1.12, 19.788], [4.256, 6.476, 21.665], [3.941, 8.225, 23.484], [5.722, 4.792, 19.849], [1.529, 9.976, 21.481], [0.582, 6.464, 15.665], [0.645, 6.905, 17.639], [-0.9, 8.271, 18.163], [0.398, 9.945, 17.973], [6.747, 8.224, 23.425], [7.941, 4.541, 18.762], [1.793, 10.752, 14.477], [0.124, 8.228, 21.965], [8.142, 8.241, 19.608], [1.496, 1.226, 23.435], [1.792, 10.027, 19.395], [0.349, 8.176, 19.839], [2.793, 6.475, 23.061], [8.212, 1.203, 19.744], [5.376, 4.727, 21.958], [0.428, 4.846, 19.843], [9.188, 8.228, 23.488], [3.943, 4.726, 23.486], [1.499, 8.228, 23.436], [8.454, 10.05, 17.843], [-0.148, 2.916, 18.181], [8.036, 9.975, 23.056], [1.533, 6.479, 21.48], [-0.995, 2.978, 21.667], [4.252, 9.978, 21.668], [2.92, 9.891, 17.418], [8.038, 2.977, 23.057], [1.31, 9.816, 15.998], [1.547, 3.155, 19.344], [3.939, 1.227, 23.488], [4.343, 1.128, 17.88], [6.746, 1.228, 23.421], [9.186, 1.226, 23.485], [1.688, 6.46, 19.39], [5.643, 8.186, 19.755], [6.749, 4.729, 23.434], [3.209, 6.467, 18.064], [5.369, 1.227, 21.956], [6.78, 2.984, 21.473], [6.957, 9.956, 19.365], [-0.992, 6.478, 21.672], [9.19, 4.725, 23.487], [0.261, 1.148, 19.781], [0.122, 1.227, 21.963], [8.037, 6.474, 23.059], [3.959, 1.931, 16.038], [-0.807, 6.563, 14.226], [5.372, 8.227, 21.955], [2.936, 4.599, 19.695], [4.357, 4.809, 18.28], [7.256, 7.43, 14.768], [5.537, 9.974, 17.85], [1.531, 2.973, 21.481], [7.099, 6.464, 19.3], [4.253, 2.978, 21.668], [6.91, 2.862, 19.322], [8.066, 2.182, 17.555], [8.015, 5.766, 14.089], [9.19, 9.387, 13.057], [8.504, 4.904, 17.03], [7.264, 5.013, 15.649], [8.854, 8.323, 14.444], [-1.026, 1.212, 18.188], [-0.362, 4.639, 16.159], [7.897, 2.012, 12.235], [1.404, 1.541, 13.293], [2.238, 3.516, 17.396], [8.459, 6.693, 17.648], [5.764, 6.463, 17.785], [1.628, 2.998, 14.767], [2.281, 8.002, 11.653], [2.045, 7.949, 15.115], [4.235, 3.571, 13.835], [-0.131, 1.136, 12.493], [2.82, 1.334, 19.202], [5.294, 2.922, 18.106], [-0.426, 8.544, 15.903], [5.857, 6.41, 15.654], [0.626, 3.038, 16.369], [3.42, 3.533, 15.295]]}, "run_times": ["melt and quench of 2 cells with the learned potential PET-MAD, 64 runs (167 atoms): 2,090 to 6,713 s each on 4 vCPUs (AMD EPYC, Intel Xeon).", "r²SCAN relaxation, 127 runs (167 atoms): 114 to 1,337 s each on 16 vCPUs (AMD EPYC, Intel Xeon).", "HSE06 single point, 4 runs (167 atoms): 432 to 1,443 s each on 16 vCPUs (AMD EPYC, Intel Xeon)."]}